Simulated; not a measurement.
{"formula": "Tl3CeAc2Te6", "space_group": "C2/m", "property": "magnetic ground state among collinear orders", "method": {"name": "r²SCAN+rVV10", "program": "dft", "known_error": "On compounds of Ce, Yb and the actinides in our tests, it told rightly whether a magnet has a net moment or is an antiferromagnet in 29 of 41, and gave moments to 30 of 43 that have no magnetic order."}, "notes": ["The moments are spins alone, and a site's is that within a sphere whose radius is about 0.4 of its atom's shortest bond.", "The values with spin–orbit coupling rest on a further run, with no atom moved and the spins started along c. All the others leave it out. A small change in Ce's spin doesn't show that the coupling matters little.", "r²SCAN leaves the 4f electron of trivalent Ce at the Fermi level, which can make an insulator a metal. A partly filled 4f shell has several states in r²SCAN, and a calculation can end in one that is up to 0.1 eV per atom above the lowest.", "The moment on Ce is the spin alone, without the orbital moment, which opposes the spin and is usually larger."], "caution": "Some of these results are doubtful; see the notes after them.", "structure": {"cell": {"a": 8.175, "b": 14.152, "c": 8.479, "beta": 108.74}, "sites": [["Tl", "2a", 0, 0, 0], ["Tl", "4g", 0, 0.331, 0], ["Ce", "2d", 0, 0.5, 0.5], ["Ac", "4h", 0, 0.1663, 0.5], ["Te", "4i", 0.2538, 0, 0.7313], ["Te", "8j", 0.2378, 0.3383, 0.7285]], "relaxed_in": "r²SCAN+rVV10", "starting_structure": "a calculated one from the Alexandria database"}, "values": {"magnetic_order": "ferromagnetic", "kind_of_order_is_decided_in_this_method": false, "net_moment_μB_per_formula_unit": 1.0, "magnetisation_T": 0.025, "site_moments_μB": {"Ce": 1.05}, "with_spin_orbit": {"sizes_of_spin_moments_μB": {"Ce": 1.04}, "net_spin_moment_μB_per_formula_unit": 0.99}, "without_it_on_the_same_k_points": {"sizes_of_spin_moments_μB": {"Ce": 1.05}, "net_spin_moment_μB_per_formula_unit": 1.0}, "list_of_orders": [{"order": "spins opposed in none of the Ce–Ce pairs at 8.17 Å and all at 8.48 Å", "energy_meV_per_magnetic_atom": -0.1}, {"order": "spins opposed in all of the Ce–Ce pairs at 8.17 Å and none at 8.48 Å", "energy_meV_per_magnetic_atom": -0.1}, {"order": "spins opposed in all of the Ce–Ce pairs at 8.17 Å and all at 8.48 Å", "energy_meV_per_magnetic_atom": 0.0}, {"order": "parallel spins", "energy_meV_per_magnetic_atom": 0}]}, "ground_state": {"method": "r²SCAN+rVV10", "program": "dft", "energy_above_hull_meV_per_atom": 20}, "notes_on_the_results": {"notes": ["By their coarse meshes of k-points, the list's energies can be several meV off.", "The magnetic order is undecided, since the lowest states are too close to rank with confidence. One of them has opposed spins and no net moment, and the values are for another. The spins lie 8.2 Å or more apart and hardly couple, so they would be paramagnetic at all but the lowest temperatures.", "No state is clearly lower than this one, of those found from seven collinear starts. The list's distances and energies, per Ce, are from rougher runs with fewer k-points, on the structure relaxed from parallel spins. With the full k-points, and relaxed only where that promised a gain, the best other state lies 0.1 meV per Ce lower. That is so slight that parallel spins are shown by convention. The list leaves out further states, from 0.0 up.", "Beside the open 4f shell of trivalent Ce, the gap in r²SCAN+rVV10 usually opens at the 4f levels, and one of this size was typically a third of HSE06's in our tests."]}}